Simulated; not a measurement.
{"formula": "SrLaCuSi3", "space_group": "Fmmm", "property": "optical response and colour of a metal", "method": {"name": "r²SCAN", "program": "dft", "known_error": "In our tests on 21 metals, its reflectance near 633 nm missed the measured one by 4 percentage points in the median, but by 19 to 28 in copper, TiN and AuAl₂, and in an earlier test by 38 in VN."}, "notes": ["The spectrum is that of independent particles, without local fields or spin–orbit coupling. The free electrons' damping isn't calculated, but taken as 0.1 eV. The transitions between bands are smeared by 0.1 eV, and their lifetimes, which would smooth peaks and dips, are left out.", "A reflectance is a flat surface's at normal incidence, and the colour is that of its mirror reflection in daylight. They and ε are means over polarisations. The film is free-standing and has that mean ε, and the sunlight is AM1.5G. The sphere is far smaller than the wavelength, and a value for a range is a mean over photon energy. The dip is the lowest clear local minimum from 390 to 750 nm, and its place is only rough.", "r²SCAN misplaces the f levels of La, so the transitions from or to them are unreliable.", "The lowest plasmon is taken as the first energy at which ε₁ rises through zero with an ε₂ under 2, or under 5 if that zero is sharp. The strongest peak of energy loss can lie far higher. Over 8 eV ε₁ often grazes zero, so the plasmon can be many eV wide, and another zero could have counted. Its energy hasn't been tested against measurement."], "values": {"unscreened_plasma_energy_of_free_electrons_eV": 2.6, "least_unscreened_plasma_energy_over_polarisations_eV": 1.97, "polarisation_of_plasmon_and_onset": "along a", "lowest_plasmon_eV": 13.72, "interband_onset_eV": null, "reflectance_percent": {"450 nm": 41, "550 nm": 44, "633 nm": 43, "650 nm": 43}, "permittivity_at_633_nm": {"ε1": 8.4, "ε2": 16}, "dip_in_reflectance": {"wavelength_nm": 460, "reflectance_percent": 41}, "interband_ε2": {"0.5 eV": 20, "0.75 eV": 17, "1 eV": 13, "1.25 eV": 14, "1.5 eV": 15, "2 eV": 16, "3 eV": 15, "5 eV": 8.8}, "colour_CIELAB": {"L*": 72, "a*": 0, "b*": 2, "C*": 2}, "sunlight_absorbed_by_an_opaque_piece_percent": 56, "daylight_through_a_10_nm_film_percent": 29, "width_of_hyperbolic_range_eV": 0.0, "absorption_of_a_small_sphere_in_water_um2_per_um3": {"400 to 700 nm": 13, "700 to 1350 nm": 5.6}, "mean_interband_ε2_from_800_to_2500_nm": 15}, "structure": {"cell": {"a": 8.2, "b": 9.099, "c": 14.149}, "sites": [["Sr", "8h", 0, 0.2458, 0], ["La", "8f", 0.25, 0.25, 0.25], ["Cu", "8i", 0, 0, 0.334], ["Si", "8i", 0, 0, 0.1705], ["Si", "16n", 0.2459, 0, 0.4143]], "relaxed_in": "r²SCAN", "starting_structure": "a calculated one from the Open Quantum Materials Database"}, "ground_state": {"method": "r²SCAN", "program": "dft", "energy_above_hull_meV_per_atom": 27, "magnetic_order": "none"}, "notes_on_the_results": {"notes": ["The free electrons' plasma energy is 2.60 eV (3.3 along a, 2.0 along b and 2.4 along c). The plasmon is given for light polarised along a, where the crystal conducts best. That polarisation's ε₁ first rises through zero at 0.70 eV, but with an ε₂ of 20 that is too damped to count as a plasmon. The lowest zero that is sharp, or has little loss, is the plasmon at 13.72 eV.", "Up to 8 eV, the mean ε₂ of the transitions between bands has local peaks of 17 at 2.0 eV and 16 at 3.2 eV. For light polarised along a, the ε₂ of the transitions between bands is already over 1 at 0.3 eV, the lowest energy that is looked at, so no onset is given. A clear window, in which it stays under 1 just above the plasmon, is looked for only where the plasmon lies under 5 eV.", "At 633 nm, by axis, ε is 10 + 21i along a, 5.0 + 7.6i along b and 9.9 + 20i along c. Depending on the polarisation, it reflects 50% along a, 31% along b and 49% along c, a contrast of 19 points.", "The absorption of a small sphere of it in water has no strong, clear peak between 0.5 and 5 eV, but rises to 52 μm² per μm³ by 5 eV. The sphere's plasmon needs ε₁ near −3.5 and a small ε₂.", "From 3.19 eV to 5.95 eV, ε₁ is negative for one polarisation and positive for another, and that is the widest of several such stretches. But to count as hyperbolic it has to be larger in size than ε₂ in both, and no such range is 0.05 eV wide. Within that stretch it comes nearest at 3.72 eV, where ε is −3.3 + 11i along a, 3.8 + 10i along b and −2.6 + 13i along c.", "The remaining notes are on the crystal's structure and ground state.", "Another structure of this formula, one from OQMD in space group Fmmm too but with its atoms arranged differently, lies 16 meV per atom below the crystal."]}, "run_times": {"this_property": ["r²SCAN single point with independent-particle optics (12 atoms, 243 k-points, 162 bands, k·p interpolation between the k-points): 3.3 min on 4 vCPUs (Intel Xeon)."]}}